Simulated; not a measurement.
{"formula": "HfRe2", "space_group": "P6_3/mmc", "property": "Bader charges", "method": {"name": "r²SCAN, with Bader's analysis of the density", "program": "our DFT code", "known_error": "In our tests on over 100 crystals, our DFT code's and VASP's mean charges of an element differed by 0.01 e in the median, and by about 0.3 e at most, in perchlorates, where our DFT code's match a calculation with all the electrons."}, "notes": ["Sites are numbered by element in the order of the structure's list, and are given only where an element's atoms differ by 0.05 e or more.", "A Bader charge is not an oxidation state: in a salt it's usually smaller, and in an alloy it also counts how the atoms share the space.", "Our own script averages the atoms' charges, and gives any maximum of the density on a bond between two like atoms of a non-metal or metalloid to those atoms.", "Electrons between the atoms, as in an electride, count as an atom's unless the density has a maximum there.", "The values leave out spin–orbit coupling."], "structure": {"cell": {"a": 5.248, "c": 8.604}, "sites": [["Hf", "4f", "1/3", "2/3", 0.0615], ["Re", "2a", 0, 0, 0], ["Re", "6h", 0.828, 0.656, 0.25]], "relaxed_in": "r²SCAN", "starting_structure": "a calculated one from the Materials Project"}, "values": {"mean_charges_e": {"Hf": 1.68, "Re": -0.84}, "charges_of_unlike_sites_e": {"Re1": -0.9, "Re2": -0.82}, "mean_basin_volumes_Å3": {"Hf": 13.3, "Re": 19.0}}, "ground_state": {"method": "r²SCAN", "program": "our DFT code", "energy_above_hull_meV_per_atom": 0, "magnetic_order": "none"}, "run_times": {"this_property": ["Our DFT code, r²SCAN single point with Bader charges (12 atoms, 600 k-points): 47 s on 4 vCPUs (AMD EPYC)."]}}